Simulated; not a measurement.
{"material": "amorphous SiO₂/largely crystalline HfO₂ with an oxide layer of 75% Th and 25% Mo", "family": "dipole layers between amorphous silica and largely crystalline hafnia", "design": {"dopant": "Mo", "codopant": "Th", "share": 75}, "added_cations_1e14_per_cm2": {"Mo": 1.81, "Th": 5.44}, "method": "Learned potentials made this structure. NEP89 quenched the two films, and PET-MAD relaxed them, and then, with every mass set to 25 u, melted the middle of the stack at 5000 K, held it at 3200 K for 4.5 ps, cooled it to 1400 K in 9 ps and then to 100 K, and relaxed it. r²SCAN at 500 eV (PAW, Γ point, dipole correction) then relaxed it for up to 12 steps, towards 0.12 eV/Å. Atoms tagged 0 stayed where the potentials put them, and those tagged 2 moved as one body. The undoped stacks' and crystalline oxides' values were calculated beforehand in the DFT code, with the same PAW files. A threshold shift is the vacuum step of a blank, which is the same stack with a layer of HfO₂, less this stack's.", "check_against_measurements": "This method missed its check: for six elements, differences between mean shifts were 0.32 V off, where 0.25 was allowed and predicting no change gives 0.44. That supports a large change's direction, and not its size. The other quantities are unchecked. No measured shift was compared for Mo. No measured shift was compared for Th.", "limits": "There is no silicon channel, gate metal or fixed charge, and the layer was put at the interface by hand. The potentials have no explicit long-range electrostatics. PET-MAD's energies favour large dipoles more than r²SCAN's do, so it probably exaggerates differences between layers. The slab's free faces can set its gap. The melt's height is fixed by an assumed volume for each oxide, which the added thickness mostly repeats.", "note": "This is one small glass. Its step scatters from glass to glass by 0.6 to 1.2 V, depending on the layer, so only the mean of many is a prediction. A state's shares are as the DFT code divides it among the atoms, and another division would give other shares.", "zero_of_the_shifts": "The blank only adds HfO₂ to HfO₂, which should shift nothing, yet its vacuum step lies 0.26 ± 0.05 V from that of the stack with no layer, for an unknown cause. So the zero of these shifts is unsure by about that much, and those from the blank were mostly more negative than the measured ones.", "threshold_shift_of_all_cells_V": {"mean": -0.302, "standard_error": 0.068, "cells": 125, "mean_from_the_stack_with_no_layer": -0.033}, "r2SCAN": {"vacuum_step_hafnia_less_silica_eV": -1.099, "slab_gap_eV": 2.081, "highest_filled_state_shares": {"O": 0.94, "Si": 0.01, "Hf": 0.03, "Th": 0.01, "Mo": 0.0}, "lowest_empty_state_shares": {"O": 0.4, "Si": 0.01, "Hf": 0.01, "Th": 0.01, "Mo": 0.57}, "threshold_shift_V": 0.365, "largest_force_left_eV_per_angstrom": 0.138, "dopants": {"Mo": {"effective_coordination_number": 4.45, "oxygen_bond_angstrom": 1.821, "share_of_its_oxygens_on_Si": 0.6, "share_of_its_oxygens_on_Hf": 0.1}, "Th": {"effective_coordination_number": 6.16, "oxygen_bond_angstrom": 2.377, "share_of_its_oxygens_on_Si": 0.35, "share_of_its_oxygens_on_Hf": 0.68}}, "Si_O_Si_bridges": 37, "oxygens_on_one_Si": 22, "O_O_bonds": 0}, "structure_from_the_learned_potentials": {"cell_angstrom": [10.5, 10.5, 30.0], "elements": "O O Si O O O O O O O Si O O O Si Si O O Si Si O O Si Si O O Si O Si Si O Si Si Si Si Si O Si Si O Si O Si O O O O O Si O O O O O O Si O O O O O O O Si O O Si O O O O O O Hf Hf Hf O O O Hf O O O O O Hf O O O Hf Hf Hf O O O Hf O O O O O Hf O O O O O O O Hf O O O O Hf O Hf O O Hf Hf O O O Hf O O O O O Hf O Hf Hf Hf Hf O Hf O O O Hf O Hf O O Th Th O O O O Th O O O Th O O O Th O O O O Mo O Th O Mo", "tags": "10100010110100101111011010000011100011111111101011110000100000100001011122112221211122111112122221211212212122121111121221112222222111121112222111111111111111111111111111", "positions_angstrom": [[8.702, 8.964, 9.998], [10.096, 2.97, 6.088], [10.08, 9.426, 10.778], [10.276, 7.886, 8.211], [8.275, 9.634, 7.567], [0.673, 5.413, 7.329], [9.051, 5.707, 9.852], [6.567, 9.819, 5.422], [1.254, 6.297, 9.775], [4.245, 2.0, 13.338], [7.968, 6.648, 6.436], [10.478, 5.71, 18.832], [10.433, 0.871, 7.632], [6.603, 4.826, 8.428], [8.428, 7.901, 20.305], [10.237, 1.318, 6.077], [2.619, 10.451, 12.84], [4.272, 6.811, 16.786], [5.289, 8.582, 13.497], [3.879, 4.705, 11.83], [8.426, 7.992, 5.581], [4.103, 0.975, 10.874], [4.045, 0.572, 12.435], [3.906, 7.888, 7.986], [3.77, 5.951, 10.782], [9.047, 0.356, 5.453], [1.273, 0.52, 8.463], [5.052, 3.951, 6.607], [8.095, 9.594, 5.954], [8.754, 8.41, 8.519], [5.475, 4.54, 12.203], [4.868, 7.136, 10.675], [3.428, 2.163, 9.96], [2.573, 0.771, 5.923], [4.541, 2.48, 7.058], [5.128, 10.182, 6.088], [8.029, 0.65, 14.014], [9.431, 0.342, 13.307], [5.598, 3.986, 16.359], [6.689, 5.066, 15.953], [6.826, 5.208, 11.576], [4.993, 7.866, 12.089], [0.608, 1.93, 15.114], [3.316, 3.425, 10.968], [3.05, 5.067, 13.162], [2.347, 10.496, 7.359], [5.224, 10.172, 13.057], [4.578, 6.407, 7.838], [8.083, 4.481, 9.204], [9.568, 0.164, 11.715], [5.023, 4.255, 17.815], [7.513, 3.979, 10.642], [7.896, 7.128, 8.006], [5.435, 1.147, 6.77], [3.135, 2.264, 6.262], [9.962, 4.317, 7.05], [6.325, 6.4, 10.539], [4.354, 2.448, 8.664], [2.32, 7.533, 7.748], [6.473, 6.124, 6.079], [8.878, 5.3, 6.326], [1.109, 0.936, 5.242], [4.348, 8.204, 9.537], [0.96, 6.769, 8.223], [9.624, 3.639, 8.496], [4.681, 8.892, 6.973], [5.628, 5.337, 7.23], [1.997, 1.698, 9.329], [3.78, 10.468, 5.164], [4.266, 4.085, 15.347], [10.162, 2.979, 15.8], [0.71, 9.986, 9.68], [5.769, 5.729, 22.826], [7.023, 2.227, 24.407], [1.572, 0.582, 18.112], [8.868, 0.526, 19.01], [8.492, 5.731, 23.012], [5.769, 2.227, 22.825], [5.731, 0.478, 24.782], [10.424, 4.373, 17.176], [5.73, 7.484, 24.782], [7.1, 7.286, 21.028], [1.914, 1.028, 19.988], [1.179, 7.343, 14.134], [0.477, 3.979, 24.774], [9.608, 7.479, 23.3], [9.728, 7.385, 21.108], [8.604, 7.293, 18.79], [10.361, 9.675, 18.247], [5.807, 2.342, 20.702], [10.456, 7.612, 17.675], [7.026, 9.226, 24.407], [7.885, 9.426, 20.099], [3.244, 2.23, 23.021], [5.772, 9.224, 22.824], [9.606, 3.979, 23.299], [0.477, 0.478, 24.774], [3.568, 5.912, 19.451], [8.493, 9.228, 23.013], [9.601, 0.836, 20.99], [5.258, 8.612, 18.854], [4.356, 7.482, 23.312], [4.53, 7.54, 21.226], [8.173, 7.477, 24.83], [2.918, 3.979, 24.834], [1.809, 7.887, 16.65], [5.73, 3.981, 24.782], [10.26, 6.042, 16.159], [8.171, 3.979, 24.826], [1.768, 9.228, 24.407], [10.363, 1.925, 18.655], [0.476, 7.479, 24.774], [6.996, 1.332, 19.402], [10.359, 8.149, 11.742], [8.442, 5.004, 19.669], [4.481, 3.984, 21.176], [0.516, 2.237, 20.654], [0.52, 5.723, 22.818], [6.561, 5.903, 18.98], [1.77, 5.727, 24.406], [7.025, 5.729, 24.407], [2.831, 2.102, 17.317], [5.042, 0.376, 21.139], [6.79, 8.322, 14.123], [9.607, 0.48, 23.301], [3.241, 9.232, 23.021], [2.917, 0.48, 24.836], [3.242, 5.731, 23.02], [0.516, 2.227, 22.819], [8.173, 0.478, 24.829], [4.358, 0.48, 23.313], [3.176, 9.853, 17.96], [3.263, 3.694, 18.571], [3.305, 7.814, 18.241], [5.834, 9.061, 20.765], [4.358, 3.982, 23.31], [7.916, 0.387, 17.178], [7.796, 9.783, 15.509], [4.507, 2.141, 19.216], [0.518, 9.224, 22.819], [8.49, 2.228, 23.013], [1.77, 2.229, 24.406], [2.916, 7.479, 24.835], [5.415, 5.724, 20.623], [3.958, 8.157, 14.402], [2.045, 2.694, 14.756], [1.348, 5.944, 20.6], [5.349, 0.506, 17.77], [8.71, 8.112, 16.221], [2.001, 4.657, 17.156], [7.87, 5.823, 12.638], [8.623, 4.053, 18.061], [2.694, 5.966, 15.181], [5.602, 2.312, 16.147], [0.493, 3.728, 10.706], [1.823, 3.812, 20.026], [9.389, 7.153, 13.678], [9.846, 9.445, 14.135], [3.87, 0.505, 15.516], [6.052, 9.311, 16.404], [6.569, 7.055, 17.088], [9.819, 4.087, 21.028], [0.093, 1.416, 13.682], [6.978, 4.062, 20.68], [1.509, 7.694, 19.182], [0.094, 5.333, 10.837], [0.972, 0.602, 15.991], [1.912, 9.357, 14.598], [0.104, 5.504, 12.584], [3.784, 2.202, 15.09]]}, "structure_after_r2SCAN": {"cell_angstrom": [10.5, 10.5, 30.0], "elements": "O O Si O O O O O O O Si O O O Si Si O O Si Si O O Si Si O O Si O Si Si O Si Si Si Si Si O Si Si O Si O Si O O O O O Si O O O O O O Si O O O O O O O Si O O Si O O O O O O Hf Hf Hf O O O Hf O O O O O Hf O O O Hf Hf Hf O O O Hf O O O O O Hf O O O O O O O Hf O O O O Hf O Hf O O Hf Hf O O O Hf O O O O O Hf O Hf Hf Hf Hf O Hf O O O Hf O Hf O O Th Th O O O O Th O O O Th O O O Th O O O O Mo O Th O Mo", "tags": "10100010110100101111011010000011100011111111101011110000100000100001011122112221211122111112122221211212212122121111121221112222222111121112222111111111111111111111111111", "positions_angstrom": [[8.679, 9.008, 9.975], [10.096, 2.97, 6.088], [10.05, 9.522, 10.73], [10.276, 7.886, 8.211], [8.275, 9.634, 7.567], [0.673, 5.413, 7.329], [9.053, 5.732, 9.834], [6.567, 9.819, 5.422], [1.231, 6.278, 9.773], [4.107, 2.304, 13.295], [7.968, 6.648, 6.436], [10.287, 6.103, 18.598], [10.433, 0.871, 7.632], [6.603, 4.826, 8.428], [8.227, 8.334, 20.062], [10.237, 1.318, 6.077], [2.528, 10.747, 12.842], [4.103, 7.15, 16.636], [5.215, 8.834, 13.422], [3.844, 4.852, 11.73], [8.426, 7.992, 5.581], [4.058, 1.149, 10.883], [3.968, 0.86, 12.46], [3.906, 7.888, 7.986], [3.783, 6.13, 10.73], [9.047, 0.356, 5.453], [1.273, 0.52, 8.463], [5.052, 3.951, 6.607], [8.095, 9.594, 5.954], [8.754, 8.41, 8.519], [5.424, 4.672, 12.154], [4.905, 7.282, 10.645], [3.373, 2.27, 9.927], [2.573, 0.771, 5.923], [4.541, 2.48, 7.058], [5.128, 10.182, 6.088], [7.912, 0.935, 13.742], [9.356, 0.636, 13.113], [5.538, 4.328, 16.197], [6.58, 5.448, 15.758], [6.804, 5.314, 11.556], [5.051, 8.084, 12.016], [0.463, 2.352, 14.846], [3.255, 3.613, 10.827], [2.961, 5.251, 13.015], [2.347, 10.496, 7.359], [5.149, 10.424, 13.032], [4.578, 6.407, 7.838], [8.085, 4.498, 9.214], [9.546, 0.33, 11.551], [4.946, 4.6, 17.651], [7.497, 4.056, 10.664], [7.896, 7.128, 8.006], [5.435, 1.147, 6.77], [3.135, 2.264, 6.262], [9.962, 4.317, 7.05], [6.336, 6.508, 10.506], [4.354, 2.448, 8.664], [2.32, 7.533, 7.748], [6.473, 6.124, 6.079], [8.878, 5.3, 6.326], [1.109, 0.936, 5.242], [4.38, 8.309, 9.487], [0.96, 6.769, 8.223], [9.624, 3.639, 8.496], [4.681, 8.892, 6.973], [5.628, 5.337, 7.23], [1.961, 1.75, 9.292], [3.78, 10.468, 5.164], [4.171, 4.427, 15.219], [10.005, 3.423, 15.498], [0.724, 9.988, 9.652], [5.558, 6.164, 22.576], [6.813, 2.662, 24.157], [1.317, 0.924, 17.914], [8.661, 0.982, 18.762], [8.281, 6.166, 22.762], [5.559, 2.662, 22.575], [5.521, 0.913, 24.532], [10.23, 4.677, 17.0], [5.519, 7.918, 24.531], [6.902, 7.741, 20.81], [1.699, 1.401, 19.763], [1.108, 7.676, 14.037], [0.266, 4.414, 24.523], [9.398, 7.914, 23.05], [9.52, 7.813, 20.87], [8.413, 7.694, 18.569], [10.232, 10.081, 18.062], [5.593, 2.752, 20.449], [10.264, 7.952, 17.461], [6.815, 9.66, 24.157], [7.684, 9.852, 19.812], [3.034, 2.665, 22.771], [5.562, 9.659, 22.574], [9.396, 4.414, 23.049], [0.267, 0.913, 24.524], [3.382, 6.267, 19.211], [8.283, 9.663, 22.763], [9.39, 1.288, 20.732], [4.99, 9.086, 18.637], [4.145, 7.917, 23.061], [4.32, 7.962, 20.97], [7.963, 7.912, 24.58], [2.708, 4.414, 24.583], [1.631, 8.159, 16.506], [5.52, 4.416, 24.532], [10.103, 6.34, 15.94], [7.96, 4.414, 24.576], [1.558, 9.663, 24.157], [10.207, 2.385, 18.386], [0.266, 7.914, 24.524], [6.788, 1.754, 19.131], [10.301, 8.287, 11.731], [8.241, 5.433, 19.444], [4.281, 4.402, 20.911], [0.336, 2.658, 20.415], [0.309, 6.158, 22.567], [6.37, 6.36, 18.764], [1.559, 6.162, 24.156], [6.815, 6.164, 24.157], [2.859, 2.49, 16.957], [4.852, 0.802, 20.899], [6.688, 8.557, 14.111], [9.396, 0.915, 23.051], [3.031, 9.666, 22.771], [2.707, 0.914, 24.586], [3.032, 6.166, 22.77], [0.306, 2.662, 22.569], [7.962, 0.912, 24.578], [4.147, 0.915, 23.062], [2.902, 10.222, 17.591], [3.146, 4.154, 18.392], [3.117, 8.19, 18.048], [5.633, 9.484, 20.528], [4.148, 4.416, 23.06], [7.908, 0.817, 16.898], [7.756, 10.164, 15.304], [4.247, 2.514, 19.011], [0.308, 9.659, 22.569], [8.279, 2.663, 22.763], [1.56, 2.663, 24.155], [2.706, 7.914, 24.584], [5.244, 6.143, 20.394], [3.867, 8.415, 14.28], [1.915, 3.084, 14.537], [1.164, 6.331, 20.385], [5.113, 0.883, 17.525], [8.657, 8.472, 16.057], [1.815, 4.929, 16.983], [7.837, 5.961, 12.61], [8.413, 4.427, 17.87], [2.541, 6.218, 14.972], [5.563, 2.673, 15.964], [0.4, 3.738, 10.812], [1.639, 4.209, 19.799], [9.336, 7.371, 13.632], [9.761, 9.802, 14.04], [3.836, 0.834, 15.356], [6.005, 9.722, 16.275], [6.376, 7.468, 16.817], [9.636, 4.52, 20.79], [-0.061, 1.802, 13.435], [6.779, 4.487, 20.445], [1.341, 8.091, 19.028], [0.064, 5.362, 10.874], [0.82, 1.068, 15.796], [1.862, 9.68, 14.605], [0.083, 5.666, 12.604], [3.614, 2.573, 15.065]]}, "run_times": ["melt and quench of 2 cells with the learned potential PET-MAD, 64 runs (170 atoms): 2,316 to 6,025 s each on 4 vCPUs (AMD EPYC, Intel Xeon).", "r²SCAN relaxation, 127 runs (170 atoms): 137 to 1,621 s each on 16 vCPUs (AMD EPYC, Intel Xeon).", "HSE06 single point, 4 runs (170 atoms): 528 to 2,302 s each on 16 vCPUs (AMD EPYC, Intel Xeon)."]}